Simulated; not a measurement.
{"formula": "MgAuAl", "space_group": "P-62m", "property": "Mössbauer parameters", "of": {"nucleus": "197Au"}, "method": {"name": "r²SCAN", "program": "dft", "known_error": "Those of linear gold(I) were 11 to 38% too small, and those of square-planar gold(III) up to 1.9 mm/s off, most of all where the measured one is near zero."}, "notes": ["Spin–orbit coupling is left out, which can move the gradients at and beside Au. In our tests it moved some heavy elements' by next to nothing, and Bi's in Bi₂Se₃ by over half.", "The line was fitted to shifts from −1.47 to +2.45 mm/s, so one outside that range may be further off."], "caution": "The crystal's structure or ground state is in some doubt; see the notes after the results.", "structure": {"cell": {"a": 6.745, "c": 4.114}, "sites": [["Mg", "3f", 0.4151, 0, 0], ["Au", "1a", 0, 0, 0], ["Au", "2d", "1/3", "2/3", 0.5], ["Al", "3g", 0.7551, 0, 0.5]], "relaxed_in": "r²SCAN", "starting_structure": "a calculated one from the Alexandria database"}, "values": {"sites": {"Au1": {"isomer_shift_mm_per_s": null, "quadrupole_splitting_mm_per_s": -2.7, "Vzz_1e21_V_per_m2": -25.4, "asymmetry": 0, "Vzz_axis": "along c"}, "Au2": {"isomer_shift_mm_per_s": null, "quadrupole_splitting_mm_per_s": 0.87, "Vzz_1e21_V_per_m2": 8.16, "asymmetry": 0, "Vzz_axis": "along c"}}}, "ground_state": {"method": "r²SCAN", "program": "dft", "energy_above_hull_meV_per_atom": 32, "magnetic_order": "none"}, "notes_on_the_results": {"notes": ["The parameters are for atoms at rest. Velocities are for the γ ray of 77.3 keV. The splitting has the sign of eQVzz, for the ground level's tabulated quadrupole moment Q of +547 mb (Stone, IAEA, INDC(NDS)-0833, 2021). A site's number counts its element's sites in the structure's order.", "At Au1 the isomer shift comes out as +5.71 mm/s.", "At Au2 the isomer shift comes out as +6.09 mm/s.", "By Löwdin's projections in the DFT code, Au1's d orbitals hold 9.59 electrons, and dxy + dx²−y² − (dxz + dyz)/2 − dz² is +0.09, with z along the axis of Vzz; Au2's d orbitals hold 9.70 electrons, and dxy + dx²−y² − (dxz + dyz)/2 − dz² is −0.06, with z along the axis of Vzz. These counts move charge from anions to cations, so they compare only between sites with like neighbours, and to about 0.03 electron. A positive imbalance makes Vzz more positive, but uneven p orbitals, which aren't counted, often outweigh it.", "The isomer shift is against a source in Pt, from the density at the nucleus by a straight line that is fitted to the measured shifts of 12 sites. It misses those by nearly a fifth of their range, so the shift isn't given as a value.", "The remaining notes are on the crystal's structure and ground state.", "The crystal lies 32 meV per atom above another structure of this formula, one built by analogy with a form of CaAuAl, in space group Pnma."]}, "run_times": {"this_property": ["r²SCAN single point with electric field gradients (9 atoms, 2,880 k-points): 1.9 min on 4 vCPUs (Intel Xeon).", "r²SCAN single point with electric field gradients on a coarser k-mesh as a check (9 atoms, 1,600 k-points): 33 s on 4 vCPUs (Intel Xeon).", "r²SCAN single point (9 atoms, 768 k-points): 28 s on 4 vCPUs (Intel Xeon).", "Together these used 12 vCPU-minutes."]}}